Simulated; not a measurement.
{"formula": "Zn2CrWO6", "space_group": "P2_1/c", "property": "magnetic ordering temperature, exchange couplings and magnons", "method": {"name": "r²SCAN+U (U = 1 eV on Cr and 3 eV on W) fit to collinear orders' energies, with a classical Monte Carlo", "program": "The DFT code and UppASD 6.0.2", "known_error": "On oxides and fluorides with a U it was mostly too low, and came within a quarter of the measured ordering temperature for 7 of 9 in our first test but only 1 of 11 in a second, where it gave 0.1 to 2 times the measured one, and it was far too high for a ferromagnetic iodide."}, "notes": ["The couplings are from the energies of collinear orders, with the relaxed crystal held. 24 runs were made, in cells of up to 40 atoms. The k-meshes have 24 to 48 points.", "The Curie–Weiss temperature is much rougher than an ordering temperature, and can have the wrong sign where couplings compete.", "A coupling's neighbours are the number of such pairs that an atom of its first site has, on average.", "With a U the couplings and magnons may still be too strong. Classical spins order too low, which can hide that in the temperature.", "The values leave out spin–orbit coupling.", "The remaining notes are on the crystal's structure and ground state.", "The gap in r²SCAN+U may be too narrow, but a U on Mo or W can also open a gap in a crystal that is really a metal.", "The magnetic orders were compared without spin–orbit coupling, which is strong on W, and can change which is lowest.", "r²SCAN+U can choose the wrong magnetic order, or give one to a crystal that really has none."], "caution": "Some of these results are doubtful; see the notes after them.", "structure": {"cell": {"a": 5.16, "b": 5.197, "c": 9.121, "beta": 123.89}, "sites": [["Zn", "4e", 0.2408, 0.0281, 0.7513], ["Cr", "2a", 0, 0, 0], ["W", "2d", 0.5, 0, 0.5], ["O", "4e", 0.1366, 0.0867, 0.2509], ["O", "4e", 0.239, 0.6724, 0.0611], ["O", "4e", 0.3937, 0.1761, 0.0667]], "relaxed_in": "r²SCAN+U (U = 1 eV on Cr and 3 eV on W)", "starting_structure": "a calculated one from the Alexandria database"}, "values": {"curie_temperature_K": 90, "mean_field_temperature_K": 139, "curie_weiss_temperature_K": 87, "model_keeps_the_order": true, "magnon_bandwidth_meV": 94, "spin_wave_stiffness_meV_Å2": 72, "exchange_stiffness_pJ_per_m": 1.1, "mean_spins_with_what_they_induce_μB": {"Cr": 3.0, "W": 1.0}, "chief_couplings": [{"pair": "Cr–W", "distance_Å": 3.66, "neighbours": 2, "J_meV": 10.3}, {"pair": "Cr–W", "distance_Å": 3.66, "neighbours": 2, "J_meV": 4.9}, {"pair": "Cr–W", "distance_Å": 3.79, "neighbours": 2, "J_meV": 1.9}, {"pair": "W–W", "distance_Å": 5.16, "neighbours": 2, "J_meV": 0.7}, {"pair": "W–W", "distance_Å": 5.25, "neighbours": 4, "J_meV": 0.43}, {"pair": "W–W", "distance_Å": 5.29, "neighbours": 4, "J_meV": 0.35}, {"pair": "W–W", "distance_Å": 7.32, "neighbours": 2, "J_meV": -1.5}, {"pair": "Cr–Cr", "distance_Å": 5.2, "neighbours": 2, "J_meV": 0.8}, {"pair": "Cr–Cr", "distance_Å": 5.29, "neighbours": 4, "J_meV": -0.35}, {"pair": "Cr–Cr", "distance_Å": 7.32, "neighbours": 2, "J_meV": 0.9}]}, "ground_state": {"method": "r²SCAN+U", "program": "dft", "energy_above_hull_meV_per_atom": 102, "magnetic_order": "ferromagnetic"}, "notes_on_the_results": {"notes": ["They are fitted to E = −Σ J e·e over pairs of unit vectors, so a positive J favours parallel spins. There are 15 couplings, out to 7.3 Å, which take in those of longer bonds. Of the couplings, 5 are too small to tell from none, and taken as none. The fit has no separate term for 4 bonds within that reach, the shortest at 6.43 Å, so their couplings are either missing or taken in by others. The fit misses the energies by 0.23 meV per spin, where those energies span 34 meV per spin. With only 7 of the couplings it misses by 0.59, so the others may be standing in for something else, and the results are rough.", "All of one atom's couplings add up to: Cr +36.1, W +35.6 meV.", "In the model this order is stable against every small turn, so no spiral, canting or other order lies lower.", "The magnons are from linear spin-wave theory without anisotropy. Their stiffness is the geometric mean of three principal values that run from 33 to 110 meV Å².", "With the same couplings, quantum spins that all had one S would have mean-field and Curie–Weiss temperatures (S + 1)/S times as large as these classical ones. But the model's moments differ in size, and if the real spins do too, no such factor holds.", "The remaining notes are on the crystal's structure and ground state.", "Another structure of this formula, one from the Materials Project in space group P1, lies 10 meV per atom below the crystal.", "The lowest calculated mixture of competing phases rests on the fitted energy of W, with which that metal's compounds are usually off by 0.1 eV for each of its atoms, and seldom by over 0.3. Alloys and other metal-rich compounds of W are left out in r²SCAN+U, and one of them might lower the mixture.", "The gap depends on the magnetic order: on the k-points of the final runs in r²SCAN+U, an order with opposed spins at +3.2 meV per Cr or W atom has a gap about 0.3 eV wider than the given order's."]}, "run_times": {"this_property": ["r²SCAN+U single point, 22 runs (spin-polarised): from 8 s (20 atoms, 48 k-points) to 34 s (40 atoms, 32 k-points) on 16 vCPUs (AMD EPYC), summing to 7.6 min.", "r²SCAN+U single point, 2 runs (20 atoms, 48 k-points, spin-polarised): 15 to 18 s each on 4 vCPUs (AMD EPYC).", "UppASD, classical Heisenberg Monte Carlo temperature scan with the model's ground state and spin waves (4 spins and 32 couplings per cell, supercells of some thousands of spins): 31 s on 16 vCPUs (AMD EPYC).", "Together these used 2.2 vCPU-hours."]}}